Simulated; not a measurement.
{"material": "amorphous SiO₂/largely crystalline HfO₂ with an oxide layer of 75% Y and 25% Sr", "family": "dipole layers between amorphous silica and largely crystalline hafnia", "design": {"dopant": "Sr", "codopant": "Y", "share": 75}, "added_cations_1e14_per_cm2": {"Sr": 1.81, "Y": 5.44}, "method": "Learned potentials made this structure. NEP89 quenched the two films, and PET-MAD relaxed them, and then, with every mass set to 25 u, melted the middle of the stack at 5000 K, held it at 3200 K for 4.5 ps, cooled it to 1400 K in 9 ps and then to 100 K, and relaxed it. r²SCAN at 500 eV (PAW, Γ point, dipole correction) then relaxed it for up to 12 steps, towards 0.12 eV/Å. Atoms tagged 0 stayed where the potentials put them, and those tagged 2 moved as one body. The undoped stacks' and crystalline oxides' values were calculated beforehand in the DFT code, with the same PAW files. A threshold shift is the vacuum step of a blank, which is the same stack with a layer of HfO₂, less this stack's.", "check_against_measurements": "This method missed its check: for six elements, differences between mean shifts were 0.32 V off, where 0.25 was allowed and predicting no change gives 0.44. That supports a large change's direction, and not its size. The other quantities are unchecked. Measured with Sr alone, in other stacks: the most negative of five caps of unknown dose (Kirsch et al., Applied Physics Letters, 2008), whose shifts were 0.25 to 0.6 V in size (Sivasubramani et al., VLSI Symposium 2007). Measured with Y alone, in other stacks: −0.14 V for 0.1 nm of its oxide, and −0.22 V for 0.7 nm (Zheng et al., IEEE Transactions on Electron Devices, 2022).", "limits": "There is no silicon channel, gate metal or fixed charge, and the layer was put at the interface by hand. The potentials have no explicit long-range electrostatics. PET-MAD's energies favour large dipoles more than r²SCAN's do, so it probably exaggerates differences between layers. The slab's free faces can set its gap. The melt's height is fixed by an assumed volume for each oxide, which the added thickness mostly repeats.", "note": "This is one small glass. Its step scatters from glass to glass by 0.6 to 1.2 V, depending on the layer, so only the mean of many is a prediction. A state's shares are as the DFT code divides it among the atoms, and another division would give other shares.", "zero_of_the_shifts": "The blank only adds HfO₂ to HfO₂, which should shift nothing, yet its vacuum step lies 0.26 ± 0.05 V from that of the stack with no layer, for an unknown cause. So the zero of these shifts is unsure by about that much, and those from the blank were mostly more negative than the measured ones.", "threshold_shift_of_all_cells_V": {"mean": -0.587, "standard_error": 0.08, "cells": 128, "mean_from_the_stack_with_no_layer": -0.322}, "r2SCAN": {"vacuum_step_hafnia_less_silica_eV": -0.907, "slab_gap_eV": 4.439, "highest_filled_state_shares": {"O": 0.95, "Si": 0.0, "Hf": 0.05, "Sr": 0.0, "Y": 0.0}, "lowest_empty_state_shares": {"O": 0.6, "Si": 0.03, "Hf": 0.26, "Sr": 0.02, "Y": 0.09}, "threshold_shift_V": -0.508, "largest_force_left_eV_per_angstrom": 0.097, "dopants": {"Sr": {"effective_coordination_number": 5.25, "oxygen_bond_angstrom": 2.534, "share_of_its_oxygens_on_Si": 1.0, "share_of_its_oxygens_on_Hf": 0.0}, "Y": {"effective_coordination_number": 5.16, "oxygen_bond_angstrom": 2.284, "share_of_its_oxygens_on_Si": 0.48, "share_of_its_oxygens_on_Hf": 0.56}}, "Si_O_Si_bridges": 42, "oxygens_on_one_Si": 12, "O_O_bonds": 0}, "structure_from_the_learned_potentials": {"cell_angstrom": [10.5, 10.5, 29.0], "elements": "O O O O O Si Si O Si Si Si O Si Si O O O Si O Si Si O O Si Si Si O O O O O Si O O O O O O O O Si O O O Si O O O O O O O O Si O O O Si Si O Si Si Si O Si O Si O O O O O Hf O O O Hf O Hf O O O O O O O Hf O O O Hf Hf O O O O Hf O O O O O O Hf Hf O Hf O Hf O O Hf O O Hf Hf O O Hf O Hf O Hf O Hf O Hf O O Hf O Hf O O Hf O O O O O O O Hf Hf Sr Y Y O Y O Sr Y O O O O O O O O Y Y O", "tags": "1010110000001111001011010011000100110011101000010101110010110100101101102112222212121122122122212121111111122221112221122112111222121212212112111111111111111111111", "positions_angstrom": [[8.213, 2.112, 12.334], [6.463, 9.793, 5.154], [7.787, 4.737, 12.362], [7.145, 3.904, 5.535], [4.048, 1.671, 11.201], [9.266, 0.834, 8.856], [5.062, 9.721, 5.992], [4.737, 3.018, 6.078], [2.286, 0.317, 6.072], [1.471, 7.931, 7.341], [6.609, 5.971, 8.427], [3.157, 4.156, 7.808], [2.647, 5.425, 11.821], [7.904, 3.372, 13.284], [1.487, 8.243, 8.972], [1.394, 6.201, 12.356], [5.326, 6.929, 8.053], [5.747, 4.28, 6.27], [4.045, 6.231, 12.274], [3.699, 2.698, 7.268], [2.372, 9.17, 10.062], [5.906, 8.105, 11.884], [3.79, 0.089, 5.436], [2.613, 2.444, 11.499], [8.681, 3.822, 6.103], [6.807, 9.943, 8.422], [9.83, 10.22, 9.828], [3.749, 8.626, 13.227], [4.597, 8.189, 5.883], [6.177, 4.528, 7.821], [0.676, 4.201, 8.447], [4.343, 0.937, 9.69], [8.748, 3.639, 7.723], [8.982, 10.395, 5.215], [6.364, 3.138, 13.885], [6.695, 5.647, 10.009], [1.889, 9.407, 6.784], [8.011, 6.479, 7.707], [9.667, 2.27, 9.684], [7.664, 0.836, 8.688], [2.164, 4.187, 9.098], [4.516, 2.015, 8.487], [1.565, 1.499, 12.245], [9.978, 0.842, 7.431], [9.97, 1.032, 5.816], [5.452, 10.163, 7.531], [8.366, 7.775, 5.392], [2.134, 2.834, 9.992], [2.732, 6.909, 7.089], [2.996, 0.012, 9.425], [0.962, 0.732, 5.208], [2.324, 8.145, 15.785], [5.669, 0.128, 10.007], [4.309, 7.833, 11.929], [9.45, 2.54, 5.456], [2.49, 1.681, 6.945], [1.423, 9.348, 11.361], [7.912, 9.303, 5.733], [7.303, 8.485, 11.11], [7.081, 8.67, 9.531], [9.066, 6.73, 6.447], [7.964, 5.524, 10.989], [4.341, 6.862, 6.743], [4.889, 5.607, 5.838], [6.411, 2.413, 15.386], [9.337, 5.275, 5.765], [9.706, 3.755, 9.007], [7.998, 9.693, 11.892], [0.046, 7.358, 6.777], [2.512, 5.382, 10.141], [9.233, 4.904, 10.117], [7.828, 9.237, 7.367], [9.551, 9.444, 22.306], [10.187, 6.002, 16.046], [3.588, 3.766, 17.783], [0.163, 0.694, 22.026], [6.882, 7.694, 23.397], [5.731, 2.444, 23.836], [4.291, 2.442, 22.316], [2.923, 9.436, 23.778], [6.24, 6.693, 15.757], [0.478, 5.945, 23.842], [9.11, 4.023, 18.002], [5.731, 5.948, 23.836], [4.747, 7.466, 18.28], [9.04, 2.423, 20.089], [6.883, 4.195, 23.402], [2.921, 5.939, 23.79], [7.407, 9.155, 18.674], [0.164, 4.192, 22.029], [9.548, 2.444, 22.309], [3.336, 7.651, 19.581], [2.886, 0.693, 21.831], [5.411, 4.192, 22.02], [2.922, 2.435, 23.795], [2.862, 0.747, 14.977], [9.549, 5.944, 22.305], [3.955, 2.482, 20.08], [0.479, 2.442, 23.846], [7.327, 1.097, 15.214], [6.39, 1.277, 18.955], [4.848, 9.056, 16.111], [7.681, 6.616, 18.044], [5.344, 2.692, 18.032], [1.363, 6.589, 16.72], [10.322, 7.901, 18.138], [0.359, 9.848, 18.29], [5.412, 7.69, 22.01], [4.294, 5.94, 22.315], [2.888, 7.68, 21.83], [8.17, 2.448, 23.774], [8.772, 7.672, 19.369], [6.238, 4.097, 19.154], [4.087, 5.908, 20.288], [1.631, 7.69, 23.415], [1.629, 4.189, 23.422], [8.139, 4.194, 21.817], [9.309, 0.826, 17.952], [6.246, 8.02, 17.283], [8.139, 0.698, 21.817], [6.88, 0.695, 23.399], [9.2, 5.896, 20.211], [3.114, 0.63, 19.671], [8.17, 9.445, 23.767], [2.973, 4.372, 19.593], [1.183, 1.008, 19.267], [8.032, 0.51, 19.557], [2.886, 4.182, 21.838], [0.48, 9.442, 23.843], [4.296, 9.441, 22.308], [9.531, 9.532, 20.12], [1.631, 0.69, 23.417], [0.732, 2.628, 16.558], [0.167, 7.695, 22.021], [8.079, 4.264, 19.691], [5.731, 9.444, 23.829], [8.171, 5.948, 23.769], [4.14, 9.475, 20.246], [8.141, 7.692, 21.814], [6.875, 3.354, 16.642], [2.706, 5.441, 15.67], [5.409, 0.694, 22.014], [0.043, 2.639, 18.445], [3.095, 10.02, 16.516], [0.121, 7.317, 10.781], [1.832, 10.068, 13.505], [9.78, 0.702, 11.767], [2.327, 9.257, 18.509], [8.227, 5.204, 16.292], [0.839, 10.29, 16.474], [6.165, 0.681, 12.52], [2.774, 3.13, 15.853], [10.273, 0.153, 13.818], [2.142, 6.26, 18.605], [2.87, 3.855, 12.308], [3.792, 0.95, 17.816], [4.867, 2.292, 15.881], [1.138, 3.814, 19.5], [8.28, 7.106, 11.32], [8.849, 3.507, 14.582], [9.597, 1.271, 15.53], [4.144, 7.101, 14.975], [3.605, 8.205, 10.529]]}, "structure_after_r2SCAN": {"cell_angstrom": [10.5, 10.5, 29.0], "elements": "O O O O O Si Si O Si Si Si O Si Si O O O Si O Si Si O O Si Si Si O O O O O Si O O O O O O O O Si O O O Si O O O O O O O O Si O O O Si Si O Si Si Si O Si O Si O O O O O Hf O O O Hf O Hf O O O O O O O Hf O O O Hf Hf O O O O Hf O O O O O O Hf Hf O Hf O Hf O O Hf O O Hf Hf O O Hf O Hf O Hf O Hf O Hf O O Hf O Hf O O Hf O O O O O O O Hf Hf Sr Y Y O Y O Sr Y O O O O O O O O Y Y O", "tags": "1010110000001111001011010011000100110011101000010101110010110100101101102112222212121122122122212121111111122221112221122112111222121212212112111111111111111111111", "positions_angstrom": [[8.28, 2.11, 12.172], [6.463, 9.793, 5.154], [7.879, 4.779, 12.316], [7.145, 3.904, 5.535], [4.063, 1.614, 11.171], [9.261, 0.817, 8.845], [5.062, 9.721, 5.992], [4.737, 3.018, 6.078], [2.286, 0.317, 6.072], [1.471, 7.931, 7.341], [6.609, 5.971, 8.427], [3.157, 4.156, 7.808], [2.706, 5.348, 11.843], [7.989, 3.356, 13.13], [1.483, 8.219, 8.966], [1.492, 6.118, 12.467], [5.326, 6.929, 8.053], [5.747, 4.28, 6.27], [4.123, 6.162, 12.182], [3.699, 2.698, 7.268], [2.397, 9.127, 10.041], [5.978, 8.007, 11.8], [3.79, 0.089, 5.436], [2.628, 2.371, 11.478], [8.681, 3.822, 6.103], [6.807, 9.943, 8.422], [9.833, 10.178, 9.776], [3.81, 8.58, 13.084], [4.597, 8.189, 5.883], [6.177, 4.528, 7.821], [0.676, 4.201, 8.447], [4.358, 0.903, 9.662], [8.748, 3.639, 7.723], [8.982, 10.395, 5.215], [6.44, 3.147, 13.704], [6.715, 5.65, 10.004], [1.889, 9.407, 6.784], [8.011, 6.479, 7.707], [9.692, 2.248, 9.656], [7.663, 0.844, 8.667], [2.16, 4.161, 9.098], [4.516, 2.015, 8.487], [1.567, 1.432, 12.196], [9.978, 0.842, 7.431], [9.97, 1.032, 5.816], [5.452, 10.163, 7.531], [8.366, 7.775, 5.392], [2.152, 2.804, 9.976], [2.732, 6.909, 7.089], [3.011, -0.026, 9.402], [0.962, 0.732, 5.208], [2.379, 8.192, 15.505], [5.694, 0.1, 9.963], [4.381, 7.769, 11.813], [9.45, 2.54, 5.456], [2.49, 1.681, 6.945], [1.464, 9.261, 11.352], [7.912, 9.303, 5.733], [7.367, 8.473, 11.061], [7.093, 8.658, 9.496], [9.066, 6.73, 6.447], [8.014, 5.551, 10.937], [4.341, 6.862, 6.743], [4.889, 5.607, 5.838], [6.467, 2.413, 15.194], [9.337, 5.275, 5.765], [9.716, 3.73, 8.993], [8.007, 9.69, 11.86], [0.046, 7.358, 6.777], [2.462, 5.351, 10.17], [9.27, 4.898, 10.083], [7.828, 9.237, 7.367], [9.592, 9.468, 22.033], [10.24, 6.055, 15.749], [3.652, 3.773, 17.535], [0.204, 0.718, 21.753], [6.923, 7.718, 23.124], [5.772, 2.468, 23.563], [4.332, 2.466, 22.044], [2.964, 9.46, 23.506], [6.346, 6.678, 15.52], [0.519, 5.969, 23.569], [9.18, 4.042, 17.734], [5.772, 5.972, 23.563], [4.809, 7.475, 18.006], [9.103, 2.444, 19.815], [6.924, 4.219, 23.129], [2.962, 5.963, 23.517], [7.496, 9.164, 18.402], [0.205, 4.217, 21.756], [9.589, 2.469, 22.036], [3.399, 7.66, 19.317], [2.926, 0.717, 21.558], [5.452, 4.216, 21.747], [2.963, 2.459, 23.522], [2.996, 0.701, 14.756], [9.59, 5.969, 22.032], [4.012, 2.506, 19.817], [0.52, 2.466, 23.573], [7.36, 1.085, 14.993], [6.465, 1.282, 18.71], [4.96, 9.044, 15.877], [7.762, 6.608, 17.812], [5.405, 2.705, 17.816], [1.406, 6.634, 16.449], [10.404, 7.927, 17.854], [0.436, 9.878, 18.003], [5.453, 7.715, 21.738], [4.335, 5.964, 22.043], [2.929, 7.704, 21.557], [8.211, 2.472, 23.501], [8.87, 7.686, 19.107], [6.301, 4.115, 18.917], [4.141, 5.931, 20.014], [1.672, 7.714, 23.142], [1.67, 4.213, 23.149], [8.18, 4.218, 21.544], [9.372, 0.843, 17.671], [6.349, 8.004, 17.053], [8.179, 0.722, 21.544], [6.92, 0.719, 23.126], [9.278, 5.918, 19.943], [3.158, 0.653, 19.427], [8.211, 9.469, 23.494], [3.023, 4.399, 19.328], [1.237, 1.032, 19.0], [8.109, 0.527, 19.293], [2.927, 4.206, 21.565], [0.521, 9.466, 23.57], [4.336, 9.465, 22.035], [9.607, 9.551, 19.843], [1.672, 0.714, 23.144], [0.82, 2.635, 16.319], [0.208, 7.719, 21.748], [8.144, 4.296, 19.42], [5.772, 9.468, 23.556], [8.212, 5.972, 23.496], [4.184, 9.494, 19.975], [8.182, 7.716, 21.541], [6.949, 3.353, 16.43], [2.775, 5.464, 15.469], [5.45, 0.718, 21.742], [0.11, 2.672, 18.196], [3.254, 10.031, 16.316], [0.257, 7.152, 10.814], [1.801, 9.894, 13.544], [9.854, 0.659, 11.697], [2.393, 9.285, 18.246], [8.295, 5.224, 16.034], [0.933, 10.311, 16.195], [6.196, 0.647, 12.514], [2.834, 3.156, 15.602], [10.254, 0.056, 13.713], [2.198, 6.297, 18.33], [2.917, 3.774, 12.306], [3.891, 0.965, 17.593], [4.925, 2.297, 15.663], [1.186, 3.862, 19.235], [8.381, 7.121, 11.234], [8.945, 3.469, 14.42], [9.648, 1.297, 15.338], [4.242, 7.07, 14.799], [3.65, 8.148, 10.429]]}, "run_times": ["melt and quench of 2 cells with the learned potential PET-MAD, 64 runs (163 atoms): 2,223 to 6,086 s each on 4 vCPUs (AMD EPYC, Intel Xeon).", "r²SCAN relaxation, 128 runs (163 atoms): 107 to 1,267 s each on 16 vCPUs (AMD EPYC, Intel Xeon).", "HSE06 single point, 4 runs (163 atoms): 440 to 743 s each on 16 vCPUs (AMD EPYC)."]}